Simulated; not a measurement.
{"formula": "Cs3Ru2Cl9", "space_group": "P6_3/mmc", "property": "electric field gradients and quadrupole couplings", "method": {"name": "r²SCAN+rVV10", "program": "dft", "known_error": "In our tests on 74 crystals, 83 quadrupole couplings of various elements lay typically 10% from the measured ones, and within 25% four times in five, though small ones can be far off."}, "notes": ["The gradients are for atoms at rest. Vzz is the tensor's principal value of largest size. A coupling is the size of eQVzz/h, for the isotope's tabulated quadrupole moment Q (Stone, IAEA, INDC(NDS)-0833, 2021). A site's number counts its element's sites in the structure's order."], "caution": "The crystal's structure or ground state is in some doubt; see the notes after the results.", "structure": {"cell": {"a": 7.183, "c": 17.314}, "sites": [["Cs", "2b", 0, 0, 0.25], ["Cs", "4f", "1/3", "2/3", 0.0756], ["Ru", "4f", "1/3", "2/3", 0.6736], ["Cl", "6h", 0.506, 0.012, 0.25], ["Cl", "12k", 0.1799, 0.3598, 0.595]], "relaxed_in": "r²SCAN+rVV10", "starting_structure": "a measured one from the Crystallography Open Database"}, "values": {"sites": {"Cs1": {"Vzz_1e21_V_per_m2": -2.79, "asymmetry": 0.0, "isotope": "133Cs", "quadrupole_coupling_size_MHz": 0.231, "highest_NQR_line_MHz": 0.05}, "Cs2": {"Vzz_1e21_V_per_m2": 3.91, "asymmetry": 0.0, "isotope": "133Cs", "quadrupole_coupling_size_MHz": 0.325, "highest_NQR_line_MHz": 0.07}, "Ru": {"Vzz_1e21_V_per_m2": 17.6, "asymmetry": 0.0, "isotope": "101Ru", "quadrupole_coupling_size_MHz": 196, "highest_NQR_line_MHz": 58.7}, "Cl1": {"Vzz_1e21_V_per_m2": -16.1, "asymmetry": 0.42, "Vzz_axis": "at right angles to c", "isotope": "35Cl", "quadrupole_coupling_size_MHz": 31.8, "highest_NQR_line_MHz": 16.4}, "Cl2": {"Vzz_1e21_V_per_m2": 18.5, "asymmetry": 0.16, "Vzz_axis": "towards a neighbouring Ru", "isotope": "35Cl", "quadrupole_coupling_size_MHz": 36.6, "highest_NQR_line_MHz": 18.4}}}, "ground_state": {"method": "r²SCAN+rVV10", "program": "dft", "energy_above_hull_meV_per_atom": 0, "magnetic_order": "none"}, "notes_on_the_results": {"notes": ["By Löwdin's projections, Cl1's p orbital along the axis of Vzz holds 1.91 electrons, and the two across it 1.68 each on average; Cl2's p orbital along the axis of Vzz holds 1.59 electrons, and the two across it 1.87 each on average. These counts move charge from anions to cations, so they compare only between sites with like neighbours, and to about 0.03 electron. In our tests such counts followed large changes of a gradient, but not always those of about 10%.", "The remaining notes are on the crystal's structure and ground state.", "At its size, the gap in r²SCAN+rVV10 is typically 20 to 40% too narrow, by our tests, and can be under half the real one."]}, "run_times": {"this_property": ["r²SCAN+rVV10 single point with electric field gradients (28 atoms, 81 k-points): 15 s on 16 vCPUs (AMD EPYC).", "r²SCAN+rVV10 single point (28 atoms, 81 k-points): 19 s on 16 vCPUs (AMD EPYC).", "Together these used 9.1 vCPU-minutes."]}}